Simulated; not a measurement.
{"title": "Ga(C₂H₅)₃(g) → Ga(C₂H₅)₂* + C₂H₅*, at two atoms of one trimer (bare As and bare As) on InAs(111)B-2×2", "sort": "dissociative adsorption", "process": "epitaxy on InAs from the vapour, or its doping, pretreatment or contamination", "equation": "Ga(C₂H₅)₃(g) → Ga(C₂H₅)₂* + C₂H₅*", "surface": "InAs(111)B-2×2: one As trimer and one rest atom in each 2×2 unit. It is clean. The site is two atoms of one trimer (As and As), which are bare. In the equation, * marks a group on the surface.", "molecules": ["triethylgallium"], "series": [{"series": "dissociative adsorption, as the reaction changes (crystal: InAs; face: (111)B-2×2; cover of the other sites: none; at two atoms of one trimer (bare As and bare As))", "what_changes": "the reaction", "here": "Ga(C₂H₅)₃(g) → Ga(C₂H₅)₂* + C₂H₅*"}, {"series": "dissociative adsorption, as the crystal changes (reaction: Ga(C₂H₅)₃(g) → Ga(C₂H₅)₂* + C₂H₅*; face: (111)B-2×2; cover of the other sites: none; at two atoms of one trimer (bare As and bare As))", "what_changes": "the crystal", "here": "InAs"}, {"series": "dissociative adsorption, as the face changes (reaction: Ga(C₂H₅)₃(g) → Ga(C₂H₅)₂* + C₂H₅*; crystal: InAs; cover of the other sites: none)", "what_changes": "the face", "here": "(111)B-2×2, at two atoms of one trimer (bare As and bare As)"}], "method": {"slab": "The slab has 6 atomic layers, and was built at the bulk's r²SCAN+rVV10 lattice constants. Its lowest two layers are held, as is the underside's ending of H on three dangling bonds in four and AsH₃ on the fourth. The top's reconstruction and cover were chosen, and weren't tested against others. For this record DFT relaxed all but the 45 held atoms of the slab's 102 (In₃₆As₄₈H₁₈), in a periodic cell of 14.90 by 14.90 Å at 60° (1.92 nm²) that is 32.5 Å high.", "dft": "Plane-wave PAW DFT in our DFT code, with a cutoff of 510 eV (around which the plane waves fade out), a 2×2 mesh of k-points shifted from Γ by 0.5 and 0.5 of a step, Gaussian smearing of 0.02 eV and a dipole correction. Each gas is one molecule in a box, at the same cutoff. Structures were converged on r²SCAN+rVV10's own forces, to 0.03 eV/Å unless a doubt says otherwise, by our optimiser, in which a learned potential only chooses the next point. Each energy is then a single point with a search for lower electronic states, magnetic ones included. The values in HSE06-D3(BJ), rev-vdW-DF2, RPBE and ωB97M-V are such single points on r²SCAN+rVV10's structures, and not those methods' own minima or saddles. RPBE has no dispersion term, so can put a state that dispersion binds, as it does a large adsorbed molecule, far too high.", "search": "Paths were searched with the potential PET-MAD (PET-MAD-S 1.6, learned from r²SCAN without spin), with D3(BJ) added. From 2 choices of reacting atoms it relaxed 112 poses with the bonds half made, tried to climb from 16 of them to saddles, and drove the bonds from 10 other starts, and found 15 paths, repeats included. 5 of the lowest paths were then tried in DFT. The record gives one that runs downhill from the gas if there is one, and otherwise the lowest, preferring those without side reactions. Each saddle has a negative curvature in DFT, and was followed down on both sides. A lower path, or another reaction altogether, may exist. Any barrier between the gas and the path's start wasn't searched for in DFT.", "zero_point_terms": "They are harmonic, from the vibrations of 19 atoms at and around the reacting bonds, with all the others held. Each is for r²SCAN+rVV10's own states, and needn't suit a method whose value is between others. None is given for a value whose free molecule isn't wholly among those atoms.", "warnings": "The optimiser's points go through the program's interface for dynamics, which can warn of a trajectory's energy whenever the search jumps to an unrelated structure. A real change of electronic state at a given structure shows against its single point, and is then listed as a doubt."}, "known_errors": ["This sort of step missed our check against measurements. Against 3 measured activation energies of hydrides' and HCl's sticking on Si(001) and Ge(001), with zero-point terms added and the lowest of our mechanisms for each, r²SCAN+rVV10 was off by 0.33 eV on average (98% of their mean size), and too low in each. On the same structures the error was 0.26 eV (77%) in HSE06-D3(BJ), 0.21 eV (62%) in rev-vdW-DF2, 0.19 eV (57%) in RPBE. An apparent activation energy of sticking is only a rough measure of the saddle's energy from the gas.", "In 94 random steps of this kind, a second search with two to four times the tries found a path more than 0.1 eV lower, or one with no barrier, in 6, where barriers averaged 1.0 eV. Six slower ones hadn't ended, and neither search can find a mechanism that wasn't among its routes.", "On our structures, mostly of non-metals, VASP's single points repeated 133 of r²SCAN+rVV10's barriers to 0.008 eV on average (1% of their mean size), and 159 reaction energies to 0.012 eV (1%). A finer k-mesh moved such values by under 0.01 eV on average (under 1%), and by 0.17 eV at most.", "Energies are electronic ones, extrapolated to no smearing, with no zero-point, thermal or entropy terms and no spin–orbit coupling. They hold for this slab and coverage, and the slab's size wasn't varied for this case."], "doubts": ["Some of these results are doubtful; see the notes after them."], "reacting_bonds": {"site_and_mechanism": "Ga(C₂H₅)₂ goes to a surface As atom and C₂H₅ to the other", "bonds_to_form": ["Ga103–As98", "C104–As97"], "bonds_to_break": ["Ga103–C104"], "bonds_free_to_break_or_stay": ["As97–As98"]}, "outcome": "One saddle was found on the path.", "values": [{"quantity": "barrier", "definition": "The energy of the saddle less that of the path's start.", "eV": {"r²SCAN+rVV10": 1.38, "HSE06-D3(BJ)": 1.57, "rev-vdW-DF2": 1.29, "RPBE": 1.06, "ωB97M-V": 1.64}, "agreement": "The slab's 4 methods with dispersion span 0.35 eV, or 25% of r²SCAN+rVV10's value.", "zero_point_term_to_add_eV": {"r²SCAN+rVV10": 0.01}}, {"quantity": "saddle's energy from the gas", "definition": "The energy of the saddle less that of the reactants apart. It's negative where the saddle lies below the gas's level.", "eV": {"r²SCAN+rVV10": 0.48, "HSE06-D3(BJ)": 0.44, "rev-vdW-DF2": 0.5, "RPBE": 1.44, "ωB97M-V": 0.68}, "agreement": "The slab's 4 methods with dispersion agree on the sign, and span 0.24 eV, or 50% of r²SCAN+rVV10's value. RPBE, without dispersion, has the same sign as r²SCAN+rVV10."}, {"quantity": "reverse barrier, with further reactions", "definition": "The energy of the saddle less that of the path's end. It isn't that of the equation as written, since other bonds have changed too (in the path's end, As4–As97 parted).", "eV": {"r²SCAN+rVV10": 0.72, "HSE06-D3(BJ)": 0.86, "rev-vdW-DF2": 0.66, "RPBE": 0.51, "ωB97M-V": 0.89}, "agreement": "The slab's 4 methods with dispersion span 0.23 eV, or 32% of r²SCAN+rVV10's value.", "zero_point_term_to_add_eV": {"r²SCAN+rVV10": -0.03}}, {"quantity": "largest rise", "definition": "Each method's own largest rise from one state to a later one, between the reactants and the products, among the states that it calculated. In r²SCAN+rVV10 it's from the path's start to the saddle.", "eV": {"r²SCAN+rVV10": 1.38, "HSE06-D3(BJ)": 1.57, "rev-vdW-DF2": 1.29, "RPBE": 1.44, "ωB97M-V": 1.64}, "agreement": "The slab's 4 methods with dispersion span 0.35 eV, or 25% of r²SCAN+rVV10's value.", "zero_point_term_to_add_eV": {"r²SCAN+rVV10": 0.01}}, {"quantity": "adsorption energy", "definition": "The energy of the path's start less that of the reactants apart. It's negative where the gas binds, before it reacts. Only places near the reacting sites were searched.", "eV": {"r²SCAN+rVV10": -0.89, "HSE06-D3(BJ)": -1.13, "rev-vdW-DF2": -0.79, "RPBE": 0.38, "ωB97M-V": -0.96}, "agreement": "The slab's 4 methods with dispersion agree on the sign, and span 0.34 eV, or 38% of r²SCAN+rVV10's value. RPBE, without dispersion, has the opposite sign to r²SCAN+rVV10."}, {"quantity": "reaction energy, with further reactions", "definition": "The energy of the path's end less that of the reactants apart. It's negative where the step releases energy. The product is the minimum in which this path ends, and may not be the lowest. It isn't that of the equation as written, since other bonds have changed too (in the path's end, As4–As97 parted).", "eV": {"r²SCAN+rVV10": -0.24, "HSE06-D3(BJ)": -0.42, "rev-vdW-DF2": -0.16, "RPBE": 0.93, "ωB97M-V": -0.21}, "agreement": "The slab's 4 methods with dispersion agree on the sign, and span 0.26 eV, or 108% of r²SCAN+rVV10's value. RPBE, without dispersion, has the opposite sign to r²SCAN+rVV10."}, {"quantity": "reaction energy to the lowest product found", "definition": "The same equation's energy, to the lowest product of a separate search over sites and conformers, which a learned potential proposed and DFT relaxed. No path to that product was calculated. This case's series take this value. Its route or site, before it relaxed: Ga(C₂H₅)₂ goes to a surface As atom and C₂H₅ to the other. In it As97 is bonded to As99, As4 and Ga103; As98 is bonded to C104, As6, As99 and Ga103; Ga103 is bonded to C111, C118, As97 and As98; C104 is bonded to H110, H109, C105 and As98.", "eV": {"r²SCAN+rVV10": -1.4, "HSE06-D3(BJ)": -1.7, "rev-vdW-DF2": -1.18, "RPBE": 0.01, "ωB97M-V": -1.49}, "agreement": "The slab's 4 methods with dispersion agree on the sign, and span 0.52 eV, or 37% of r²SCAN+rVV10's value."}], "rate_constants": {"about": "log₁₀ of rates in s⁻¹ over one saddle at one site, by harmonic transition-state theory. Each takes its method's energies, and r²SCAN+rVV10's quantum vibrations of the atoms that the zero-point terms cover, with those under 50 cm⁻¹ raised to that. The spread is that of the methods with dispersion. It isn't the whole error, since tunnelling, other paths, anharmonic motion and the other atoms' entropy are left out. None is given where a barrier is too low for the theory, or from a molecule that the method binds by under 3kT. They haven't been checked against measurements, and aren't rates of growth or etching.", "tables": [{"of": "From the path's start over the saddle. The molecule can desorb instead, so this doesn't rank gases by how readily they react.", "rates": [{"celsius": 400, "log10_per_second": {"r²SCAN+rVV10": 1.9, "HSE06-D3(BJ)": 0.4, "rev-vdW-DF2": 2.6, "RPBE": null, "ωB97M-V": -0.1}, "spread_in_decades": 2.7}, {"celsius": 550, "log10_per_second": {"r²SCAN+rVV10": 3.8, "HSE06-D3(BJ)": 2.6, "rev-vdW-DF2": 4.3, "RPBE": null, "ωB97M-V": 2.2}, "spread_in_decades": 2.1}, {"celsius": 700, "log10_per_second": {"r²SCAN+rVV10": 5.1, "HSE06-D3(BJ)": 4.1, "rev-vdW-DF2": 5.6, "RPBE": null, "ωB97M-V": 3.7}, "spread_in_decades": 1.9}]}]}, "states": {"about": "All of these are r²SCAN+rVV10's, unless a key names another method. An atom's number is its place in the cell, and a bonded neighbour is any atom within about 1.3 times the sum of the covalent radii, which at a saddle can be a mere contact. Energies count from the surface before the step, with any arriving gas far away. An imaginary wavenumber is from DFT's curvature along a direction that the optimiser's model gave, so its size is a lower limit. Bader's charges are left out where their basins were doubtful, and on a slab with covalent bonds between like atoms, where their signs can mislead. Löwdin's are on another scale, and are too positive by the electrons that their orbitals miss, as their mean shows. A slab's gap and edges are those of the whole thin slab at its k-points, surface states and underside included, so they aren't the material's own. Those points omit Γ, so they can overstate even the slab's gap, and serve only to compare states. Where a molecule has no bound empty level, its LUMO is a state of its box. The dipole is the whole cell's, and is positive where its positive end is on top.", "in_order": [{"state": "the surface before the step", "is": "a minimum", "lengths_Å": {"As97–As98": 2.49}, "bonded_neighbours_Å": {"As97": "As4 2.45, As98 2.49, As99 2.50", "As98": "As6 2.45, As99 2.49, As97 2.49"}, "loewdin_charges_e": {"As97": 0.08, "As98": 0.08, "mean of all atoms": 0.03}, "gap_eV": {"r²SCAN+rVV10": 1.37, "HSE06-D3(BJ)": 1.68}, "band_edges_from_the_vacuum_eV": {"r²SCAN+rVV10": {"highest_filled": -5.44, "lowest_empty": -4.07}, "HSE06-D3(BJ)": {"highest_filled": -5.61, "lowest_empty": -3.93}}, "dipole_e_Å": -1.62}, {"state": "the arriving gas", "is": "a molecule of GaC₆H₁₅", "lengths_Å": {"Ga103–C104": 1.97}, "bonded_neighbours_Å": {"Ga103": "C111 1.97, C104 1.97, C118 1.97", "C104": "H109 1.09, H110 1.10, C105 1.53, Ga103 1.97"}, "loewdin_charges_e": {"Ga103": 0.89, "C104": -0.57, "mean of all atoms": 0.03}, "homo_lumo_gap_eV": {"r²SCAN+rVV10": 4.66, "HSE06-D3(BJ)": 5.38}}, {"state": "the path's start", "is": "a minimum", "energy_eV": -0.89, "lengths_Å": {"Ga103–As98": 2.75, "C104–As97": 5.27, "Ga103–C104": 1.98, "As97–As98": 2.48}, "bonded_neighbours_Å": {"As97": "As4 2.45, As98 2.48, As99 2.51", "As98": "As6 2.43, As97 2.48, As99 2.48, Ga103 2.75", "Ga103": "C104 1.98, C118 1.98, C111 2.00, As98 2.75", "C104": "H109 1.10, H110 1.10, C105 1.53, Ga103 1.98"}, "loewdin_charges_e": {"As97": 0.09, "As98": 0.17, "Ga103": 0.67, "C104": -0.56, "mean of all atoms": 0.03}, "gap_eV": {"r²SCAN+rVV10": 1.37, "HSE06-D3(BJ)": 1.68}, "dipole_e_Å": -1.73}, {"state": "the saddle", "is": "a saddle", "energy_eV": 0.48, "lengths_Å": {"Ga103–As98": 2.61, "C104–As97": 2.38, "Ga103–C104": 2.32, "As97–As98": 2.56}, "angles_deg": {"C104–Ga103–As98": 104, "As97–As98–Ga103": 66, "Ga103–C104–As97": 73, "As98–As97–C104": 104}, "imaginary_wavenumber_per_cm": 136, "bonded_neighbours_Å": {"As97": "C104 2.38, As99 2.49, As98 2.56, As4 3.01, Ga103 2.80", "As98": "As6 2.44, As99 2.45, As97 2.56, Ga103 2.61", "Ga103": "C118 1.96, C111 1.97, C104 2.32, As98 2.61, As97 2.80", "C104": "H109 1.09, H110 1.11, C105 1.51, Ga103 2.32, As97 2.38"}, "loewdin_charges_e": {"As97": 0.25, "As98": 0.15, "Ga103": 0.64, "C104": -0.43, "mean of all atoms": 0.03}, "gap_eV": {"r²SCAN+rVV10": 1.36, "HSE06-D3(BJ)": 1.67}, "dipole_e_Å": -0.74}, {"state": "the path's end", "is": "a minimum", "energy_eV": -0.24, "lengths_Å": {"Ga103–As98": 2.71, "C104–As97": 2.01, "Ga103–C104": 4.12, "As97–As98": 2.44}, "bonded_neighbours_Å": {"As97": "C104 2.01, As98 2.44, As99 2.49", "As98": "As6 2.42, As97 2.44, As99 2.48, Ga103 2.71", "Ga103": "C118 1.96, C111 1.96, As98 2.71, As100 2.82", "C104": "H109 1.09, H110 1.09, C105 1.52, As97 2.01"}, "loewdin_charges_e": {"As97": 0.27, "As98": 0.14, "Ga103": 0.58, "C104": -0.41, "mean of all atoms": 0.03}, "gap_eV": {"r²SCAN+rVV10": 1.29, "HSE06-D3(BJ)": 1.62}, "dipole_e_Å": -0.75, "other_bonds_since_the_reactants": "As100–Ga103 formed, and As4–As97 parted"}]}, "structures": {"about": "Positions in Å of the reacting groups and the atoms that hold them, with the vacuum along +z. The slab is periodic in its plane, so two bonded atoms may be printed a cell apart. The minima and saddles are r²SCAN+rVV10's.", "the path's start": "As4 8.75 2.25 16.88; As6 12.30 4.30 16.86; As97 9.21 3.03 19.15; As98 11.35 4.29 19.10; As99 9.21 5.54 19.16; As100 16.67 7.40 19.18; Ga103 13.03 4.30 21.27; C104 12.43 6.01 22.07; C105 12.70 7.24 21.21; H106 12.36 8.17 21.67; H107 13.77 7.36 21.00; H108 12.20 7.18 20.24; H109 11.37 5.94 22.31; H110 12.94 6.11 23.04; C111 14.63 4.32 20.08; C112 15.91 4.33 20.91; H113 16.82 4.33 20.30; H114 15.97 5.21 21.55; H115 15.96 3.45 21.57; H116 14.61 3.44 19.42; H117 14.60 5.20 19.42; C118 12.54 2.56 22.07; C119 13.13 1.36 21.34; H120 12.84 0.41 21.80; H121 12.80 1.32 20.30; H122 14.22 1.40 21.32; H123 12.87 2.58 23.11; H124 11.44 2.48 22.12", "the saddle": "As4 8.71 2.18 17.26; As6 12.33 4.32 16.84; As97 9.62 3.70 19.69; As98 11.68 5.08 19.07; As99 9.46 6.13 19.16; As100 16.63 7.35 19.13; Ga103 11.67 4.24 21.53; C104 9.41 4.02 22.04; C105 8.58 5.25 22.34; H106 8.13 5.17 23.33; H107 9.17 6.16 22.31; H108 7.76 5.35 21.62; H109 8.82 3.11 21.99; H110 10.10 3.81 22.89; C111 12.06 5.94 22.44; C112 11.84 5.88 23.95; H113 12.13 6.82 24.43; H114 10.80 5.70 24.21; H115 12.43 5.08 24.42; H116 13.11 6.16 22.21; H117 11.48 6.74 21.98; C118 12.42 2.43 21.64; C119 13.69 2.27 20.79; H120 14.08 1.25 20.86; H121 13.49 2.47 19.74; H122 14.49 2.94 21.11; H123 12.63 2.21 22.69; H124 11.66 1.72 21.31", "the path's end": "As4 8.68 2.10 17.42; As6 12.38 4.39 16.83; As97 10.22 4.21 20.14; As98 12.05 5.37 19.02; As99 9.84 6.48 19.21; As100 16.30 7.36 18.97; Ga103 13.98 6.67 20.41; C104 10.57 4.95 21.97; C105 9.26 5.07 22.73; H106 9.44 5.41 23.76; H107 8.59 5.79 22.26; H108 8.74 4.11 22.79; H109 11.25 4.25 22.44; H110 11.07 5.92 21.89; C111 13.26 8.42 20.95; C112 13.70 8.73 22.38; H113 13.29 9.70 22.71; H114 13.35 7.98 23.10; H115 14.78 8.79 22.47; H116 13.62 9.17 20.25; H117 12.17 8.38 20.85; C118 14.74 5.15 21.39; C119 15.28 4.02 20.54; H120 15.66 3.20 21.15; H121 14.51 3.59 19.88; H122 16.10 4.35 19.90; H123 15.52 5.56 22.04; H124 13.93 4.79 22.05"}, "notes_on_the_results": {"doubts": ["By the path's end, As4–As97 parted too. The equation doesn't show that, and the energies include it."]}, "run_times": ["relaxations with the learned potential PET-MAD and D3(BJ) (102 atoms): 26 s on 8 vCPUs (AMD EPYC).", "search for the step's paths with the learned potential PET-MAD and D3(BJ) (124 atoms): 2,410 s on 16 vCPUs (Intel Xeon).", "r²SCAN+rVV10 relaxation in our DFT code, with the learned potential PET-MAD choosing the steps, 7 runs (102 to 124 atoms): 230 to 681 s each on 16 vCPUs (AMD EPYC, Intel Xeon).", "r²SCAN+rVV10 single point in our DFT code, with a search for lower electronic states, 10 runs (102 to 124 atoms): 343 to 994 s each on 16 vCPUs (AMD EPYC 9755, Intel Xeon, Intel Xeon 6975P-C, Intel Xeon Platinum 8488C).", "r²SCAN+rVV10 relaxation of a molecule in our DFT code, with the learned potential PET-MAD choosing the steps (22 atoms): 70 s on 8 vCPUs (AMD EPYC).", "r²SCAN+rVV10 single point of a molecule in our DFT code, with a search for lower electronic states (22 atoms): 33 s on 8 vCPUs (AMD EPYC).", "r²SCAN+rVV10 search for saddles and their ends in our DFT code, with the learned potential PET-MAD choosing the steps (124 atoms): 5,833 s on 16 vCPUs (AMD EPYC).", "rev-vdW-DF2 single point of a molecule in our DFT code, with a search for lower electronic states (22 atoms): 21 s on 8 vCPUs (AMD EPYC).", "RPBE single point of a molecule in our DFT code, with a search for lower electronic states (22 atoms): 14 s on 8 vCPUs (AMD EPYC).", "HSE06-D3(BJ) single point of a molecule in our DFT code, with a search for lower electronic states (22 atoms): 16 s on one H200.", "ωB97M-V single point of a molecule in our DFT code, with a search for lower electronic states (22 atoms): 17 s on one H200.", "rev-vdW-DF2 single point in our DFT code, with a search for lower electronic states, 2 runs (102 to 124 atoms): 270 to 383 s each on 16 vCPUs (AMD EPYC 9755, Intel Xeon).", "RPBE single point in our DFT code, with a search for lower electronic states, 2 runs (102 to 124 atoms): 343 to 429 s each on 16 vCPUs (Intel Xeon, Intel Xeon 6975P-C).", "HSE06-D3(BJ) single point in our DFT code, with a search for lower electronic states, 2 runs (102 to 124 atoms): 45 s each on one H100.", "ωB97M-V single point in our DFT code, with a search for lower electronic states, 2 runs (102 to 124 atoms): 157 to 168 s each on one H100.", "rev-vdW-DF2 single points on 3 structures in our DFT code, with a search for lower electronic states (124 atoms): 1,317 s on 16 vCPUs (Intel Xeon).", "RPBE single points on 3 structures in our DFT code, with a search for lower electronic states (124 atoms): 958 s on 16 vCPUs (Intel Xeon 6975P-C).", "HSE06-D3(BJ) single points on 3 structures in our DFT code, with a search for lower electronic states (124 atoms): 143 s on one H100.", "ωB97M-V single points on 3 structures in our DFT code, with a search for lower electronic states (124 atoms): 518 s on one H100.", "r²SCAN+rVV10 force constants by finite differences in our DFT code, 4 runs (102 to 124 atoms): 3,459 to 11,497 s each on 16 vCPUs (AMD EPYC, Intel Xeon).", "r²SCAN+rVV10 force constants by finite differences in our DFT code (22 atoms): 732 s on 8 vCPUs (AMD EPYC).", "search for the lowest product with the learned potential PET-MAD and D3(BJ) (124 atoms): 631 s on 16 vCPUs (AMD EPYC)."]}